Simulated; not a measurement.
{"formula": "Pb3PuO6", "space_group": "R-3", "property": "Bader charges", "method": {"name": "r²SCAN+U (U = 1 eV on Pu), with Bader's analysis of the density", "program": "our DFT code", "known_error": "In our tests on over 100 crystals, our DFT code's and VASP's mean charges of an element differed by 0.01 e in the median, and by about 0.3 e at most, in perchlorates, where our DFT code's match a calculation with all the electrons."}, "notes": ["Sites are numbered by element in the order of the structure's list, and are given only where an element's atoms differ by 0.05 e or more.", "A Bader charge is not an oxidation state: in a salt it's usually smaller, and in an alloy it also counts how the atoms share the space.", "Our own script averages the atoms' charges, and gives any maximum of the density on a bond between two like atoms of a non-metal or metalloid to those atoms.", "The values leave out spin–orbit coupling.", "The remaining notes are on the crystal's structure and ground state.", "With spin–orbit coupling a gap in r²SCAN+U is usually too narrow, so it needn't be nearer the real one than the gap without.", "r²SCAN+U can choose the wrong magnetic order, or give one to a crystal that really has none."], "caution": "The crystal's structure or ground state is in some doubt; see the notes after the results.", "values": {"mean_charges_e": {"Pb": 1.37, "Pu": 2.68, "O": -1.13}, "charges_of_unlike_sites_e": {"Pu1": 2.63, "Pu2": 2.72, "O1": -1.2, "O2": -1.07}, "mean_basin_volumes_Å3": {"Pb": 23.2, "Pu": 14.0, "O": 14.8}}, "structure": {"cell": {"a": 10.035, "c": 11.851}, "sites": [["Pb", "18f", 0.0125, 0.251, 0.2415], ["Pu", "3a", 0, 0, 0], ["Pu", "3b", 0, 0, 0.5], ["O", "18f", 0.0631, 0.193, 0.8904], ["O", "18f", -0.0995, 0.0901, 0.402]], "relaxed_in": "r²SCAN+U (U = 1 eV on Pu)", "starting_structure": "a calculated one from the Alexandria database"}, "ground_state": {"method": "r²SCAN+U", "program": "our DFT code", "energy_above_hull_meV_per_atom": 115, "magnetic_order": "ferromagnetic", "kind_of_order_is_decided_in_this_method": false}, "notes_on_the_results": {"notes": ["The remaining notes are on the crystal's structure and ground state.", "The crystal's relaxation moved far from the starting structure.", "The ground state's moments on plutonium are the spins alone, without the orbital moments that spin–orbit coupling brings. The real moments on plutonium, and their order, may be quite different, or they may vanish.", "The magnetic order is undecided, since the lowest states are too close to rank with confidence."]}, "run_times": {"this_property": ["Our DFT code, r²SCAN+U single point with Bader charges (20 atoms, 112 k-points, spin-polarised): 49 s on 16 vCPUs (Intel Xeon)."]}}